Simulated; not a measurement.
{"formula": "Cs2NaFeF6", "space_group": "R-3m", "property": "magnetic ground state among collinear orders", "method": {"name": "r²SCAN+U (U = 2.5 eV on Fe)", "program": "dft", "known_error": "On oxides and halides with a U in our tests, it told rightly whether a magnet has a net moment or is an antiferromagnet in 158 of 184, missed measured ordered moments by 0.3 μB on average, and gave an order to 10 of 11 that really have none. Its competing phases and elements may have used one too. Put on one zero, their energies agreed within 0.13 meV per atom in nine of ten, but about one magnetic run in fifty ended in another state."}, "notes": ["The moments are spins alone, and a site's is that within a sphere whose radius is about 0.4 of its atom's shortest bond.", "A label such as Fe1 counts that element's sites, in the structure's order.", "In our tests on five chlorides and bromides, the gap in r²SCAN with a U was up to 1.5 eV too narrow. We have tested no fluoride, whose gap may be several eV too narrow."], "caution": "Some of these results are doubtful; see the notes after them.", "structure": {"cell": {"a": 6.259, "c": 30.426}, "sites": [["Cs", "6c", 0, 0, 0.1277], ["Cs", "6c", 0, 0, 0.2823], ["Na", "6c", 0, 0, 0.4034], ["Fe", "3a", 0, 0, 0], ["Fe", "3b", 0, 0, 0.5], ["F", "18h", 0.1433, 0.8567, 0.4614], ["F", "18h", 0.1483, 0.8517, 0.0365]], "relaxed_in": "r²SCAN+U (U = 2.5 eV on Fe)", "starting_structure": "a measured one from the Crystallography Open Database"}, "values": {"magnetic_order": "ferrimagnetic", "kind_of_order_is_decided_in_this_method": false, "net_moment_μB_per_formula_unit": 0.0, "site_moments_μB": {"Fe1": 4.11, "Fe2": -4.08, "F1": -0.09, "F2": 0.09}, "list_of_orders": [{"order": "spins opposed in 2/3 of the Fe1–Fe2 pairs at 6.23 Å, 2/3 of the Fe1–Fe1 pairs at 6.26 Å and 2/3 of the Fe2–Fe2 pairs at 6.26 Å", "energy_meV_per_magnetic_atom": -0.2}, {"order": "spins opposed in half of the Fe1–Fe2 pairs at 6.23 Å, 2/3 of the Fe1–Fe1 pairs at 6.26 Å and 2/3 of the Fe2–Fe2 pairs at 6.26 Å", "energy_meV_per_magnetic_atom": -0.2}, {"order": "spins opposed in half of the Fe1–Fe2 pairs at 6.23 Å, 2/3 of the Fe1–Fe1 pairs at 6.26 Å and none of the Fe2–Fe2 pairs at 6.26 Å", "energy_meV_per_magnetic_atom": -0.2}, {"order": "the ground state's order (spins opposed in all of the Fe1–Fe2 pairs at 6.23 Å, none of the Fe1–Fe1 pairs at 6.26 Å and none of the Fe2–Fe2 pairs at 6.26 Å)", "energy_meV_per_magnetic_atom": -0.2}, {"order": "parallel spins", "energy_meV_per_magnetic_atom": 0}]}, "ground_state": {"method": "r²SCAN+U", "program": "dft", "energy_above_hull_meV_per_atom": 0}, "notes_on_the_results": {"notes": ["By their coarse meshes of k-points, the list's energies can be several meV off.", "The lowest orders that were compared lie within 1 meV per magnetic atom of each other, so in this method the crystal would order only below about 10 K, if at all, unless other pairs of spins couple more strongly.", "The magnetic order is undecided, since the lowest states are too close to rank with confidence. One of them has a net moment of 5.0 μB per formula unit, and the values are for another. Its opposed Fe moments are equal, as in an antiferromagnet, and it counts as ferrimagnetic only because no symmetry relates their sites. Spins are opposed in all of the Fe1–Fe2 pairs at 6.23 Å and in none of the Fe1–Fe1 pairs at 6.26 Å.", "No state is clearly lower than this one, of those found from eight collinear starts. The list's distances and energies, per Fe, are from rougher runs with fewer k-points, on the structure relaxed from parallel spins. With the full k-points, and relaxed only where that promised a gain, this state lies 0.2 meV per Fe below parallel spins. Relaxing this order promised next to no gain, so its structure is the one to which the parallel start relaxed. The list leaves out further states, from −0.2 up."]}}